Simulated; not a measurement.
{"formula": "Mg4AlSn", "space_group": "P4/mmm", "property": "plasma frequency and Fermi velocity", "method": {"name": "r²SCAN", "program": "The DFT code and BoltzTraP2 26.3.1", "known_error": "In our tests on 28 metals, its plasma frequencies missed the measured ones by 13% in the median and were mostly too high, most of all in the magnets Fe and FeSn, at 1.7 and 2.6 times the measured."}, "notes": ["BoltzTraP2 interpolated the bands from 330 irreducible k-points. The sums over the Fermi surface are at 300 K, without spin–orbit coupling. The plasma frequency is Drude's, unscreened. All electrons are taken to have one mean free path λ, which isn't calculated. Correlations that make electrons heavier are left out."], "values": {"plasma_frequency_eV": 4.41, "rms_fermi_velocity_1e5_m_per_s": 7.52, "resistivity_times_mean_free_path_1e-16_ohm_m2": 20.3, "lowest_plasma_frequency_eV": 4.1, "highest_plasma_frequency_eV": 4.56, "resistivity_times_mean_free_path_along_best_axis_1e-16_ohm_m2": 19.4, "resistivity_times_mean_free_path_along_worst_axis_1e-16_ohm_m2": 22.3}, "structure": {"cell": {"a": 4.707, "c": 6.785}, "sites": [["Mg", "4i", 0, 0.5, 0.2433], ["Al", "1a", 0, 0, 0], ["Sn", "1d", 0.5, 0.5, 0.5]], "relaxed_in": "r²SCAN", "starting_structure": "a calculated one from the Alexandria database"}, "ground_state": {"method": "r²SCAN", "program": "dft", "energy_above_hull_meV_per_atom": 89, "magnetic_order": "none"}, "notes_on_the_results": {"notes": ["The plasma frequency is 4.56 eV in the ab plane and 4.10 along c, with a root mean square of 4.41. On their own k-mesh, these sums have 0.33 states per eV and atom at the Fermi level.", "The resistivity times λ is 19.4 × 10⁻¹⁶ Ω m² in the ab plane and 22.3 along c, with a harmonic mean of 20.3."]}, "run_times": {"this_property": ["r²SCAN single point with band energies, 2 runs (6 atoms, 294 k-points): 17 s (bands at 60 k-points) and 18 s (bands at 144 k-points) on 4 vCPUs (Intel Xeon).", "r²SCAN single point with band energies, 3 runs (6 atoms, 294 k-points): from 4 s (bands at 330 k-points) to 12 s (bands at 320 k-points) on 16 vCPUs, summing to 22 s.", "BoltzTraP2, band interpolation and Boltzmann transport, 3 runs (6 atoms): from 9 s (3 bands, 60 irreducible k-points) to 14 s (6 bands, 144 irreducible k-points) on 4 vCPUs (AMD EPYC), summing to 33 s.", "Together these used 10 vCPU-minutes."]}}